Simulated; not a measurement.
{"formula": "CaPtGe2", "space_group": "Cmcm", "property": "electric field gradients and quadrupole couplings", "method": {"name": "r²SCAN", "program": "dft", "known_error": "These runs use's own PAW data, which differ from the ground state's."}, "notes": ["The gradients are for atoms at rest. Vzz is the tensor's principal value of largest size. A coupling is the size of eQVzz/h, for the isotope's tabulated quadrupole moment Q (Stone, IAEA, INDC(NDS)-0833, 2021). A site's number counts its element's sites in the structure's order.", "Spin–orbit coupling is left out, which can move the gradients at and beside Pt. In our tests it moved some heavy elements' by next to nothing, and Bi's in Bi₂Se₃ by over half.", "We haven't compared a gradient at Pt with measurement, so the known error doesn't cover it.", "The remaining notes are on the crystal's structure and ground state.", "A crystal with this formula and space group has been made, but this one began from another, predicted structure, and needn't have the same arrangement of atoms."], "caution": "Some of these results are doubtful; see the notes after them.", "values": {"sites": {"Ca": {"Vzz_1e21_V_per_m2": 1.7, "asymmetry": 0.08, "isotope": "43Ca", "quadrupole_coupling_size_MHz": 1.68, "highest_NQR_line_MHz": 0.359}, "Pt": {"Vzz_1e21_V_per_m2": -11.0, "asymmetry": 0.21, "Vzz_axis": "along b (towards a neighbouring Ge)"}, "Ge1": {"Vzz_1e21_V_per_m2": 5.91, "asymmetry": 0.82, "isotope": "73Ge", "quadrupole_coupling_size_MHz": 28.0, "highest_NQR_line_MHz": 4.4}, "Ge2": {"Vzz_1e21_V_per_m2": -7.41, "asymmetry": 0.35, "isotope": "73Ge", "quadrupole_coupling_size_MHz": 35.1, "highest_NQR_line_MHz": 5.79}}}, "structure": {"cell": {"a": 4.386, "b": 17.991, "c": 4.13}, "sites": [["Ca", "4c", 0, 0.1068, 0.25], ["Pt", "4c", 0, 0.3251, 0.25], ["Ge", "4c", 0, 0.4608, 0.25], ["Ge", "4c", 0, 0.7532, 0.25]], "relaxed_in": "r²SCAN", "starting_structure": "a calculated one from the Alexandria database"}, "ground_state": {"method": "r²SCAN", "program": "dft", "energy_above_hull_meV_per_atom": 33, "magnetic_order": "none"}, "notes_on_the_results": {"notes": ["By Löwdin's projections in the DFT code, Pt's d orbitals hold 8.98 electrons, and dxy + dx²−y² − (dxz + dyz)/2 − dz² is −0.01, with z along the axis of Vzz. These counts move charge from anions to cations, so they compare only between sites with like neighbours, and to about 0.03 electron. A positive imbalance makes Vzz more positive, but uneven p orbitals, which aren't counted, often outweigh it.", "The gradient at Pt is what is left of large parts that cancel.", "At Ca, Ge1 and Ge2, a coarser mesh of k-points may change the gradient by up to a quarter, or by 0.04 × 10²¹ V/m² where it is small.", "Where the asymmetry is near 1, Vzz's sign and axis say little.", "The remaining notes are on the crystal's structure and ground state.", "The crystal lies 33 meV per atom above another structure of this formula, one from the Materials Project in space group Immm."]}, "run_times": {"this_property": ["r²SCAN single point with electric field gradients (8 atoms, 2,560 k-points): 2.3 min on 4 vCPUs (Intel Xeon).", "r²SCAN single point with electric field gradients on a coarser k-mesh as a check (8 atoms, 1,152 k-points): 1.9 min on 4 vCPUs (Intel Xeon).", "r²SCAN single point (8 atoms, 512 k-points): 41 s on 4 vCPUs (Intel Xeon).", "Together these used 19 vCPU-minutes."]}}